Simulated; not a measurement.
{"formula": "Cs2ScPu3O12", "space_group": "R-3m", "property": "magnetic ground state among collinear orders", "method": {"name": "r²SCAN", "program": "dft", "known_error": "On compounds of Ce, Yb and the actinides in our tests, it told rightly whether a magnet has a net moment or is an antiferromagnet in 29 of 41, and gave moments to 30 of 43 that have no magnetic order."}, "notes": ["The moments are spins alone, and a site's is that within a sphere whose radius is about 0.4 of its atom's shortest bond.", "A label such as O1 counts that element's sites, in the structure's order.", "The values with spin–orbit coupling rest on a further run, with no atom moved and the spins started along c. All the others leave it out. A small change in an actinide's spin doesn't show that the coupling matters little.", "A partly filled 5f shell has several states in r²SCAN, and a calculation can end in one that is up to 0.1 eV per atom above the lowest, with another gap and another ranking of the magnetic orders.", "The moments on plutonium are the spins alone, without the orbital moment, which opposes the spin and is usually as large or larger. The real moments on plutonium, and their order, may be quite different, or they may vanish.", "r²SCAN puts the filled 5f levels of plutonium too high and the empty ones too low, so the real gap may be much wider than r²SCAN's, as it was by 1.5 to 2 eV in our tests of three dioxides.", "With spin–orbit coupling a gap in r²SCAN is usually too narrow, so it needn't be nearer the real one than the gap without."], "caution": "Some of these results are doubtful; see the notes after them.", "structure": {"cell": {"a": 7.874, "c": 17.954}, "sites": [["Cs", "6c", 0, 0, 0.3744], ["Sc", "3a", 0, 0, 0], ["Pu", "9d", 0.5, 0, 0.5], ["O", "18h", 0.1271, 0.8729, 0.1913], ["O", "18h", 0.1272, 0.8728, 0.9351]], "relaxed_in": "r²SCAN", "starting_structure": "a calculated one from the Alexandria database"}, "values": {"magnetic_order": "ferrimagnetic", "kind_of_order_is_decided_in_this_method": true, "net_moment_μB_per_formula_unit": 3.0, "magnetisation_T": 0.11, "site_moments_μB": {"Pu": [1.9, -1.06], "O1": [0.02, -0.12], "O2": [0.05, -0.11]}, "with_spin_orbit": {"sizes_of_spin_moments_μB": {"Pu": {"from": 0.98, "to": 1.74}}, "net_spin_moment_μB_per_formula_unit": 2.84}, "without_it_on_the_same_k_points": {"sizes_of_spin_moments_μB": {"Pu": {"from": 1.06, "to": 1.9}}, "net_spin_moment_μB_per_formula_unit": 3.0}, "list_of_orders_from_another_structure_or_filling": [{"order": "spins opposed in none of the Pu–Pu pairs at 3.92 Å, all at 6.40 Å and none at 6.79 Å", "energy_meV_per_magnetic_atom": -0.9}, {"order": "parallel spins", "energy_meV_per_magnetic_atom": 0}, {"order": "spins opposed in 1/3 of the Pu–Pu pairs at 3.92 Å, 2/3 at 6.40 Å and 2/3 at 6.79 Å", "energy_meV_per_magnetic_atom": 5.9}, {"order": "spins opposed in 2/3 of the Pu–Pu pairs at 3.92 Å, 1/3 at 6.40 Å and 1/3 at 6.79 Å", "energy_meV_per_magnetic_atom": 17.8}, {"order": "the ground state's order (spins opposed in 2/3 of the Pu–Pu pairs at 3.92 Å, 2/3 at 6.40 Å and 2/3 at 6.79 Å)", "energy_meV_per_magnetic_atom": 20}]}, "ground_state": {"method": "r²SCAN", "program": "dft", "energy_above_hull_meV_per_atom": 48}, "notes_on_the_results": {"notes": ["By their coarse meshes of k-points, the list's energies can be several meV off.", "The runs in the list of orders had another structure, spin state or filling of the orbitals than the ground state, so their energies don't measure the coupling of its spins.", "Spins are opposed in 2/3 of the Pu–Pu pairs at 3.94 Å.", "This is the lowest state found from eight collinear starts. The list's distances and energies, per Pu, are from rougher runs with fewer k-points, on the structure to which parallel spins first relaxed. With the two compared states relaxed and with the full k-points, this state lies 2.5 meV per Pu below parallel spins. The order that is lowest in the list has no final run to set against this one, so the pattern of the opposed spins is in doubt. The list leaves out further states, from +17.9 up. In the list, the states at −0.9, 0, +5.9 and +20 are metals.", "Parallel spins gain 86 meV per Pu by a distortion that changes the crystal's symmetry, to which an opposed order led, and the comparison allows for that. Much of that gain may come from another filling of the f orbitals, and not from the atoms' moves.", "In its magnetic order, a distortion strains the crystal by up to 0.8% and shifts atoms by up to 0.09 Å, which is averaged out in the structure that is given. Before that averaging, 2/3 of Pu has 6 O (2 at 1.89, 2 at 2.10 and 2 at 2.19 Å) and 1/3 has 6 O (2 at 1.94 and 4 at 2.02 Å)."]}}